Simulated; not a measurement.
{"formula": "CsTl(SO4)2", "space_group": "P-3", "property": "electric field gradients and quadrupole couplings", "method": {"name": "r²SCAN", "program": "dft", "known_error": "In our tests on 74 crystals, 83 quadrupole couplings of various elements lay typically 10% from the measured ones, and within 25% four times in five, though small ones can be far off."}, "notes": ["The gradients are for atoms at rest. Vzz is the tensor's principal value of largest size. A coupling is the size of eQVzz/h, for the isotope's tabulated quadrupole moment Q (Stone, IAEA, INDC(NDS)-0833, 2021). A site's number counts its element's sites in the structure's order.", "Spin–orbit coupling is left out, which can move the gradients at and beside Tl. In our tests it moved some heavy elements' by next to nothing, and Bi's in Bi₂Se₃ by over half.", "We haven't compared a gradient at Tl with measurement, so the known error doesn't cover it.", "The remaining notes are on the crystal's structure and ground state.", "The gap in r²SCAN is typically 20 to 30% too narrow, by our tests."], "values": {"sites": {"Cs": {"Vzz_1e21_V_per_m2": 6.36, "asymmetry": 0.0, "isotope": "133Cs", "quadrupole_coupling_size_MHz": 0.528, "highest_NQR_line_MHz": 0.113}, "Tl": {"Vzz_1e21_V_per_m2": -4.81, "asymmetry": 0.0}, "S": {"Vzz_1e21_V_per_m2": -2.64, "asymmetry": 0.0, "isotope": "33S", "quadrupole_coupling_size_MHz": 4.43, "highest_NQR_line_MHz": 2.21}, "O1": {"Vzz_1e21_V_per_m2": 12.8, "asymmetry": 0.0, "Vzz_axis": "along c (towards a neighbouring S)", "isotope": "17O", "quadrupole_coupling_size_MHz": 7.94, "highest_NQR_line_MHz": 2.38}, "O2": {"Vzz_1e21_V_per_m2": 14.6, "asymmetry": 0.33, "Vzz_axis": "towards a neighbouring S", "isotope": "17O", "quadrupole_coupling_size_MHz": 9.03, "highest_NQR_line_MHz": 2.65}}}, "structure": {"cell": {"a": 5.01, "c": 9.06}, "sites": [["Cs", "1a", 0, 0, 0], ["Tl", "1b", 0, 0, 0.5], ["S", "2d", "1/3", "2/3", 0.2943], ["O", "2d", "1/3", "2/3", 0.1339], ["O", "6g", 0.0583, 0.3806, 0.3497]], "relaxed_in": "r²SCAN", "starting_structure": "a calculated one, made by putting other elements into a structure from the Materials Project or the Crystallography Open Database and relaxing it with the learned potential PET-OMat"}, "ground_state": {"method": "r²SCAN", "program": "dft", "energy_above_hull_meV_per_atom": 0, "magnetic_order": "none"}, "notes_on_the_results": {"notes": ["By Löwdin's projections, O1's p orbital along the axis of Vzz holds 1.44 electrons, and the two across it 1.75 each on average; O2's p orbital along the axis of Vzz holds 1.42 electrons, and the two across it 1.78 each on average. These counts move charge from anions to cations, so they compare only between sites with like neighbours, and to about 0.03 electron. In our tests such counts followed large changes of a gradient, but not always those of about 10%."]}, "run_times": {"this_property": ["r²SCAN single point with electric field gradients (12 atoms, 243 k-points): 13 s on 4 vCPUs (Intel Xeon).", "r²SCAN single point (12 atoms, 243 k-points): 19 s on 4 vCPUs (Intel Xeon).", "Together these used 2.1 vCPU-minutes."]}}